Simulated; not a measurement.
{"formula": "Sr4CaTe5", "space_group": "I4/mmm", "property": "Seebeck coefficient against doping and temperature", "of": {"carriers": "holes"}, "method": {"name": "Boltzmann equation at a constant relaxation time, on r²SCAN's bands with spin–orbit coupling and without rVV10", "program": "The DFT code and BoltzTraP2 26.3.1", "known_error": "In our only tests with gaps over 1 eV in r²SCAN, on three oxides and TiCoSb, whose gaps reach 2.2 eV, it fell short of all 14 measured coefficients, typically by a third. Our checks add no k-points between the lines that a note describes, so a value can occasionally be off by several times what they show, above all where many bands cross near an edge, as in a supercell."}, "notes": ["Each mass is that of one parabolic band with as many holes and the same conductivity or Seebeck coefficient.", "The values without an axis are for grains of all orientations side by side.", "While one sign of carrier conducts, the coefficient depends on how the relaxation time changes with energy, and not on its length. The second set of values has scattering in proportion to the density of states, which in doped crystals missed measurements by more, nearly always falling short, and sometimes had the wrong sign.", "The highest power factor is sought among the dopings of 10¹⁷ to 10²¹ per cm³ that give the coefficient the carriers' own sign, and leave the Fermi level within 0.5 eV of the gap.", "Doping only moves the Fermi level in the static crystal's bands, which is crude at 10²¹ per cm³. Phonon drag and polarons are left out, and whether the crystal can be so doped or so heated isn't calculated.", "The remaining notes are on the crystal's structure and ground state.", "The gap in r²SCAN+rVV10 is typically 20 to 30% too narrow, by our tests.", "With spin–orbit coupling a gap in r²SCAN+rVV10 is usually too narrow, so it needn't be nearer the real one than the gap without."], "values": {"net_doping_per_cm3": [1e+18, 1e+19, 1e+20, 1e+21], "seebeck_coefficient_microvolt_per_K": {"300 K": [462, 268, 101, 27], "600 K": [551, 354, 169, 55], "900 K": [607, 409, 219, 82]}, "seebeck_coefficient_with_scattering_by_density_of_states_microvolt_per_K": {"300 K": [409, 218, 65, 5], "600 K": [498, 301, 120, 11], "900 K": [548, 351, 161, 23]}, "seebeck_coefficient_by_axis_microvolt_per_K": {"a": {"300 K": [463, 269, 104, 28], "600 K": [555, 358, 174, 56], "900 K": [612, 414, 224, 83]}, "c": {"300 K": [461, 265, 94, 26], "600 K": [542, 344, 157, 52], "900 K": [594, 396, 206, 79]}}, "conductivity_over_relaxation_time_1e18_per_ohm_m_s": {"300 K": [0.051, 0.51, 4.7, 30], "600 K": [0.046, 0.45, 4.3, 29], "900 K": [0.041, 0.4, 3.8, 28]}, "conductivity_over_relaxation_time_by_axis_1e18_per_ohm_m_s": {"a": {"300 K": [0.052, 0.52, 4.9, 34], "600 K": [0.048, 0.48, 4.5, 33], "900 K": [0.044, 0.43, 4.2, 32]}, "c": {"300 K": [0.048, 0.48, 4.3, 21], "600 K": [0.041, 0.41, 3.7, 21], "900 K": [0.035, 0.34, 3.2, 20]}}, "undoped_seebeck_coefficient_microvolt_per_K": {"900 K": -332}, "undoped_seebeck_coefficient_with_scattering_by_density_of_states_microvolt_per_K": {"900 K": -249}, "undoped_seebeck_coefficient_by_axis_microvolt_per_K": {"a": {"900 K": -317}, "c": {"900 K": null}}, "undoped_conductivity_over_relaxation_time_1e18_per_ohm_m_s": {"900 K": 0.00011}, "undoped_conductivity_over_relaxation_time_by_axis_1e18_per_ohm_m_s": {"a": {"900 K": 0.00012}, "c": {"900 K": 9.7e-05}}, "undoped_carriers_of_each_sign_per_cm3": {"900 K": 990000000000000.0}, "fermi_level_below_the_valence_band_top_eV": {"300 K": [-0.07, -0.01, 0.09, 0.37], "600 K": [-0.2, -0.08, 0.06, 0.36], "900 K": [-0.36, -0.18, 0.02, 0.34]}, "conductivity_mass_in_electron_masses": {"300 K": [0.55, 0.56, 0.6, 0.95], "600 K": [0.62, 0.62, 0.66, 0.98], "900 K": [0.69, 0.7, 0.73, 1.0]}, "seebeck_mass_in_electron_masses": {"300 K": [0.78, 0.78, 0.78, 0.91], "600 K": [0.78, 0.78, 0.78, 0.92], "900 K": [0.8, 0.8, 0.81, 0.96]}, "highest_power_factor_over_relaxation_time_1e10_W_per_m_K2_s": {"300 K": 5.1, "600 K": 12, "900 K": 21}, "doping_at_that_power_factor_per_cm3": {"300 K": 5e+19, "600 K": 1e+20, "900 K": 3e+20}, "seebeck_coefficient_at_that_power_factor_microvolt_per_K": {"300 K": 142, "600 K": 152, "900 K": 145}, "gap_of_these_bands_eV": 1.8}, "structure": {"cell": {"a": 4.676, "c": 33.005}, "sites": [["Sr", "4e", 0, 0, 0.199], ["Sr", "4e", 0, 0, 0.4011], ["Ca", "2a", 0, 0, 0], ["Te", "2b", 0, 0, 0.5], ["Te", "4e", 0, 0, 0.0974], ["Te", "4e", 0, 0, 0.3002]], "relaxed_in": "r²SCAN+rVV10", "starting_structure": "a calculated one from the Alexandria database"}, "ground_state": {"method": "r²SCAN+rVV10", "program": "dft", "energy_above_hull_meV_per_atom": 10, "magnetic_order": "none"}, "notes_on_the_results": {"notes": ["The bands have a gap of 1.80 eV, against a gap of 2.07 eV without spin–orbit coupling.", "The sums count the calculated bands' states within 1.2 eV of the band edges, with BoltzTraP2's limit on the Fermi function's argument (fd._FD_XMAX) set to 60. For the second set, our script finds the mean squared velocity at each energy in bins of 0.005 meV, on up to eight randomly shifted k-meshes.", "BoltzTraP2 interpolated the bands from 491 k-points that symmetry leaves distinct, and misses further points near the edges by about 1 meV. The crystal's lattice planes lie up to 16.5 Å apart, so each k-point near a band edge was put on a line of 16 across the zone, at right angles to those planes. As a check, the sums were repeated with lines of half as many, and with a Fourier series that is smoother from one line to the next, each time with other random shifts. That changes the given tables of Seebeck coefficients and conductivities by 3% or less, with a coefficient's size taken as at least 86 μV/K and at most 500. Any that it changes by over 5%, or doesn't give, is null, as is an axis's coefficient wherever its conductivity is. So is any mass or power factor that rests on one, or itself changes by over 10%, or whose best doping isn't settled.", "The undoped values hang on the gap, and the coefficient above all on the assumption that electrons and holes have the same relaxation time. At 900 K they hold only for a perfect crystal, since a real one's defects can outnumber so few carriers. At 300 and 600 K so few carriers cross the gap that they aren't given."]}, "run_times": {"this_property": ["r²SCAN single point, 2 runs (10 atoms): 10 s (25 k-points) and 18 s (128 k-points) on 4 vCPUs (AMD EPYC).", "r²SCAN single point with band energies, 2 runs (10 atoms, 25 k-points): 14 s (bands at 29 k-points) and 26 s (bands at 49 k-points) on 4 vCPUs (AMD EPYC).", "r²SCAN+SOC single point with band energies, 4 runs (10 atoms, 25 k-points): from 11 s (bands at 21 k-points) to 35 s (bands at 77 k-points) on 16 vCPUs, summing to 1.9 min.", "r²SCAN+SOC single point with band energies, 2 runs (10 atoms, 25 k-points, bands at 172 k-points): 47 s to 3.4 min each on 16 vCPUs.", "BoltzTraP2, band interpolation and Boltzmann transport, 3 runs (10 atoms, 14 bands): from 38 s to 44 s (both of those: 491 irreducible k-points) on 4 vCPUs (AMD EPYC), summing to 2.0 min.", "Together these used 1.8 vCPU-hours."]}}